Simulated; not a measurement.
{"formula": "Ba8Ga7", "space_group": "P2_13", "property": "Bader charges", "method": {"name": "r²SCAN, with Bader's analysis of the density", "program": "our DFT code", "known_error": "In our tests on over 100 crystals, our DFT code's and VASP's mean charges of an element differed by 0.01 e in the median, and by about 0.3 e at most, in perchlorates, where our DFT code's match a calculation with all the electrons."}, "notes": ["Sites are numbered by element in the order of the structure's list, and are given only where an element's atoms differ by 0.05 e or more.", "A Bader charge is not an oxidation state: in a salt it's usually smaller, and in an alloy it also counts how the atoms share the space.", "Our own script averages the atoms' charges, and gives any maximum of the density on a bond between two like atoms of a non-metal or metalloid to those atoms.", "The remaining notes are on the crystal's structure and ground state.", "r²SCAN can choose the wrong magnetic order, or give one to a crystal that really has none."], "caution": "The crystal's structure or ground state is in some doubt; see the notes after the results.", "values": {"mean_charges_e": {"Ba": 1.03, "Ga": -1.18}, "charges_of_unlike_sites_e": {"Ba1": 1.1, "Ba2": 1.09, "Ba3": 1.06, "Ba4": 0.95, "Ga1": -1.15, "Ga2": -1.27, "Ga3": -1.1}, "mean_basin_volumes_Å3": {"Ba": 35.9, "Ga": 37.7}}, "structure": {"cell": {"a": 13.018}, "sites": [["Ba", "4a", 0.0615, 0.0615, 0.0615], ["Ba", "4a", 0.4377, 0.4377, 0.4377], ["Ba", "12b", 0.0455, 0.7503, 0.1938], ["Ba", "12b", 0.0459, 0.7698, 0.6891], ["Ga", "4a", 0.8191, 0.8191, 0.8191], ["Ga", "12b", 0.0067, 0.832, 0.4385], ["Ga", "12b", 0.0119, 0.326, 0.5567]], "relaxed_in": "r²SCAN", "starting_structure": "a calculated one from the Materials Project"}, "ground_state": {"method": "r²SCAN", "program": "our DFT code", "energy_above_hull_meV_per_atom": 0, "magnetic_order": "antiferromagnetic"}, "notes_on_the_results": {"notes": ["The remaining notes are on the crystal's structure and ground state.", "In its magnetic order, a distortion shifts atoms by up to 0.04 Å, which is averaged out in the structure that is given.", "In r²SCAN, a gap as narrow as this crystal's is often half the real one, or less."]}, "run_times": {"this_property": ["Our DFT code, r²SCAN single point with Bader charges (60 atoms, 3×3×3 k-mesh, spin-polarised): 25 min on 16 vCPUs (AMD EPYC)."]}}